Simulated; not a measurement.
{"formula": "CaYMgZn", "space_group": "F-43m", "property": "plasma frequency and Fermi velocity", "method": {"name": "r²SCAN", "program": "The DFT code and BoltzTraP2 26.3.1", "known_error": "In our tests on 28 metals, its plasma frequencies missed the measured ones by 13% in the median and were mostly too high, most of all in the magnets Fe and FeSn, at 1.7 and 2.6 times the measured."}, "notes": ["BoltzTraP2 interpolated the bands from 172 irreducible k-points. The sums over the Fermi surface are at 300 K, without spin–orbit coupling. The plasma frequency is Drude's, unscreened. All electrons are taken to have one mean free path λ, which isn't calculated. Correlations that make electrons heavier are left out."], "structure": {"cell": {"a": 7.457}, "sites": [["Ca", "4a", 0, 0, 0], ["Y", "4b", 0.5, 0.5, 0.5], ["Mg", "4c", 0.25, 0.25, 0.25], ["Zn", "4d", 0.75, 0.75, 0.75]], "relaxed_in": "r²SCAN", "starting_structure": "a calculated one from the Alexandria database"}, "values": {"plasma_frequency_eV": 4.44, "rms_fermi_velocity_1e5_m_per_s": 5.19, "resistivity_times_mean_free_path_1e-16_ohm_m2": 13.6}, "ground_state": {"method": "r²SCAN", "program": "dft", "energy_above_hull_meV_per_atom": 96, "magnetic_order": "none"}, "notes_on_the_results": {"notes": ["On their own k-mesh, these sums have 0.73 states per eV and atom at the Fermi level."]}, "run_times": {"this_property": ["r²SCAN single point with band energies, 5 runs (4 atoms, 432 k-points): from 10 s (bands at 35 k-points) to 33 s (bands at 320 k-points) on 4 vCPUs (Intel Xeon), summing to 1.7 min.", "BoltzTraP2, band interpolation and Boltzmann transport, 3 runs (4 atoms, 4 bands): from 5 s (73 irreducible k-points) to 7 s (35 irreducible k-points) on 4 vCPUs (AMD EPYC), summing to 17 s.", "Together these used 8.1 vCPU-minutes."]}}